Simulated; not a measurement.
{"material": "amorphous Si₀.₉Ge₀.₁O₂ on Si", "family": "amorphous insulators on silicon, germanium and other cubic channels", "design": {"channel": "Si", "host": "Si", "guest": "Ge", "share": 0.1, "nitrogen": 0}, "what": "one periodic stack of amorphous Si₀.₉Ge₀.₁O₂ and Si(001), with two interfaces", "formula": "Ge4O100Si126", "method": "A stack is periodic, with two abrupt interfaces on Si(001), and has no native oxide, interlayer, hydrogen or fixed charge. The insulator has just enough extra anions to take the electrons of the faces' cut bonds. The insulator was melted and quenched between the faces by the learned potential PET-MAD, with every mass set to 25 u, under restraints that keep the channel whole, its back bonds free of anions, the anions apart and the film unpolarised. Then r²SCAN relaxed it for up to about eight steps at one k-point, with the channel's inner planes held, and lined up the two sides by the potentials at their atoms. The insulator's edges are medians over 6 cells of the glass alone, which PET-MAD quenched and r²SCAN relaxed. They are from PBE0 with 1/ε∞ of exact exchange, in one snapshot of PET-MAD's zero-point and 300 K vibrations. The channel's edges are HSE06's at r²SCAN's lattice, with the valence edge raised as spin–orbit coupling raises r²SCAN's. The code is our DFT code, but for the channel's lattice and spin–orbit shift and the glass's ε∞, which are VASP's.", "check_against_measurements": {"summary": "This method failed its check, against internal photoemission from one group on 12 channels and photoemission from seven groups on silicon. Between channels, a change in the insulator's conduction edge over the channel's valence edge was 0.68 eV off (root mean square), where 0.5 was allowed and predicting no change gives 0.70. A change of insulator was 0.69 eV off for electrons, against 0.64, and 0.87 for holes, against 0.92. Without silica, both were about twice as far off as predicting no change. Against internal photoemission, the conduction edges of insulators other than silica lay 0.5 eV too low on silicon, on average, and 0.5 eV too high on germanium. Barriers for holes were 0.7 eV too high on average, and Al₂O₃'s and HfO₂'s on silicon 0.9 to 2.3 eV too high. Nine of the alloy channels weren't compared, SiGe among them. The channel's gap, which the barrier for electrons subtracts, is unchecked, as are the density, the permittivity and the bonds.", "properties": {}}, "caveats": ["The potential feels no long-range field, and it sets where the ions near the interface end up, and so the interface's dipole. Melting eight pairs again in r²SCAN moved their mean barriers by up to 0.7 eV, and the standard errors leave that out.", "A stack has a gap if r²SCAN gives it over 0.3 eV at its one k-point. The others are averaged in, and the mean is unsound if they are the majority.", "By our own rule, a cell is partly crystallised if its cations' strongest Bragg peak is over half a perfect crystal's. Glassy ones have 0.15 to 0.4 of it, and some lie between.", "The hybrid's gaps of these glasses can miss those of real films by about 2 eV either way. Silica's is 9.9 eV against a measured 8.9 (Afanas'ev and Stesmans, 2000)."], "against_photoemission": "This very pair wasn't compared. In the check's SiO₂ on Si, the insulator's conduction edge over the channel's valence edge is 0.11 eV below the median of 3 series of measurements (whose values span 0.2 eV), and the barrier for holes is 1.13 eV above the median of 5 series of measurements (whose values span 0.5 eV). This design may miss by another amount.", "this_stack": {"electron_barrier_ev": 3.232, "hole_barrier_ev": 4.894, "r2scan_gap_at_one_k_point_ev": 1.254}, "mean_of_all_stacks": {"electron_barrier_ev": null, "hole_barrier_ev": null, "percent_with_a_gap": 40.0}, "partly_crystallised": false, "strongest_bragg_peak_of_the_cations": 0.286, "mean_atom_of_the_channel_faces": {"bonds_to_insulator_anions": 2.125, "bonds_to_insulator_cations": 0.062, "bonds_along_the_face": 0.0, "share_with_under_four_bonds": 0.062}, "largest_force_left_ev_angstrom": 0.112, "quench_ps": 13.8, "structure_from_learned_potential": {"lattice_angstrom": [[10.88, 0.0, 0.0], [0.0, 10.88, 0.0], [0.0, 0.0, 32.489]], "sites_fractional": [["Si", 0.0018, 0.9932, 0.4226], ["Si", 0.306, 0.2995, 0.4288], ["Si", 0.012, 0.5466, 0.4407], ["Si", 0.247, 0.7151, 0.4208], ["Si", 0.4728, 0.0373, 0.4147], ["Si", 0.7151, 0.2078, 0.4197], ["Si", 0.5032, 0.4981, 0.4088], ["Si", 0.6903, 0.7129, 0.4188], ["Si", 0.1778, 0.3241, 0.3728], ["Si", 0.352, 0.1549, 0.3673], ["Si", 0.1238, 0.8616, 0.3814], ["Si", 0.3735, 0.6221, 0.3717], ["Si", 0.6337, 0.364, 0.3758], ["Si", 0.875, 0.1162, 0.3795], ["Si", 0.5994, 0.8766, 0.3789], ["Si", 0.8704, 0.6221, 0.3854], ["Si", 0.9986, 0.2438, 0.3375], ["Si", 0.241, 0.9931, 0.3357], ["Si", 0.9957, 0.7438, 0.3381], ["Si", 0.2489, 0.4932, 0.3338], ["Si", 0.5046, 0.2548, 0.3315], ["Si", 0.7453, 0.9933, 0.337], ["Si", 0.4965, 0.7507, 0.3328], ["Si", 0.757, 0.4983, 0.3372], ["Si", 0.125, 0.125, 0.293], ["Si", 0.375, 0.375, 0.293], ["Si", 0.125, 0.625, 0.293], ["Si", 0.375, 0.875, 0.293], ["Si", 0.625, 0.125, 0.293], ["Si", 0.875, 0.375, 0.293], ["Si", 0.625, 0.625, 0.293], ["Si", 0.875, 0.875, 0.293], ["Si", 0.0, 0.0, 0.2512], ["Si", 0.25, 0.25, 0.2512], ["Si", 0.0, 0.5, 0.2512], ["Si", 0.25, 0.75, 0.2512], ["Si", 0.5, 0.0, 0.2512], ["Si", 0.75, 0.25, 0.2512], ["Si", 0.5, 0.5, 0.2512], ["Si", 0.75, 0.75, 0.2512], ["Si", 0.125, 0.375, 0.2093], ["Si", 0.375, 0.125, 0.2093], ["Si", 0.125, 0.875, 0.2093], ["Si", 0.375, 0.625, 0.2093], ["Si", 0.625, 0.375, 0.2093], ["Si", 0.875, 0.125, 0.2093], ["Si", 0.625, 0.875, 0.2093], ["Si", 0.875, 0.625, 0.2093], ["Si", 0.0, 0.25, 0.1674], ["Si", 0.25, 0.0, 0.1674], ["Si", 0.0, 0.75, 0.1674], ["Si", 0.25, 0.5, 0.1674], ["Si", 0.5, 0.25, 0.1674], ["Si", 0.75, 0.0, 0.1674], ["Si", 0.5, 0.75, 0.1674], ["Si", 0.75, 0.5, 0.1674], ["Si", 0.125, 0.125, 0.1256], ["Si", 0.375, 0.375, 0.1256], ["Si", 0.125, 0.625, 0.1256], ["Si", 0.375, 0.875, 0.1256], ["Si", 0.625, 0.125, 0.1256], ["Si", 0.875, 0.375, 0.1256], ["Si", 0.625, 0.625, 0.1256], ["Si", 0.875, 0.875, 0.1256], ["Si", 0.9924, 0.007, 0.0827], ["Si", 0.2471, 0.257, 0.0835], ["Si", 0.9985, 0.5035, 0.0821], ["Si", 0.2511, 0.7544, 0.0848], ["Si", 0.5018, 0.9961, 0.0829], ["Si", 0.7534, 0.2503, 0.0843], ["Si", 0.5003, 0.5027, 0.0838], ["Si", 0.7451, 0.7613, 0.0819], ["Si", 0.1348, 0.3919, 0.0387], ["Si", 0.3699, 0.1212, 0.0456], ["Si", 0.1279, 0.8852, 0.045], ["Si", 0.3833, 0.6369, 0.0432], ["Si", 0.6301, 0.3754, 0.0437], ["Si", 0.8737, 0.1374, 0.0372], ["Si", 0.629, 0.8897, 0.0344], ["Si", 0.8785, 0.6425, 0.0424], ["Si", 0.033, 0.2407, 0.0007], ["Si", 0.2302, 0.0219, 0.0021], ["Si", 0.0169, 0.7571, 0.0031], ["Si", 0.2333, 0.5575, 0.999], ["Si", 0.5025, 0.2429, 0.01], ["Si", 0.7187, 0.0568, 0.9914], ["Si", 0.5271, 0.7315, 0.9978], ["Si", 0.7628, 0.5595, 0.9897], ["O", 0.6852, 0.9753, 0.5037], ["Si", 0.4076, 0.1412, 0.5812], ["Si", 0.4277, 0.2969, 0.8131], ["Si", 0.2995, 0.9341, 0.6409], ["O", 0.5704, 0.6838, 0.6878], ["O", 0.0963, 0.0446, 0.7394], ["O", 0.3359, 0.6343, 0.698], ["O", 0.7008, 0.168, 0.7808], ["Si", 0.7241, 0.3289, 0.6664], ["Si", 0.1584, 0.2291, 0.5487], ["O", 0.9941, 0.567, 0.4913], ["O", 0.8875, 0.1269, 0.5262], ["O", 0.6359, 0.0026, 0.7277], ["O", 0.8138, 0.6113, 0.6867], ["O", 0.1196, 0.6533, 0.9902], ["Si", 0.362, 0.259, 0.7335], ["O", 0.4214, 0.6701, 0.622], ["O", 0.2479, 0.8324, 0.6088], ["O", 0.4924, 0.4127, 0.908], ["O", 0.0322, 0.3524, 0.7506], ["O", 0.0174, 0.956, 0.5653], ["O", 0.6022, 0.1504, 0.9884], ["O", 0.2928, 0.2315, 0.5702], ["O", 0.4707, 0.1717, 0.8366], ["O", 0.6354, 0.4476, 0.6628], ["O", 0.2939, 0.2066, 0.4655], ["Si", 0.1016, 0.3506, 0.9184], ["O", 0.4372, 0.5747, 0.7683], ["O", 0.8369, 0.8982, 0.892], ["Ge", 0.9048, 0.7192, 0.7924], ["O", 0.9968, 0.8465, 0.7736], ["O", 0.3768, 0.4072, 0.8425], ["Si", 0.562, 0.5126, 0.7855], ["O", 0.0552, 0.4915, 0.6865], ["Si", 0.7439, 0.9215, 0.7077], ["O", 0.3697, 0.0403, 0.6153], ["Si", 0.3963, 0.317, 0.93], ["O", 0.3693, 0.3986, 0.7161], ["O", 0.489, 0.8472, 0.5164], ["O", 0.9568, 0.8277, 0.9629], ["O", 0.917, 0.0684, 0.7941], ["O", 0.0263, 0.7027, 0.6531], ["O", 0.0482, 0.2975, 0.8755], ["O", 0.7661, 0.24, 0.4649], ["O", 0.5905, 0.987, 0.8875], ["O", 0.0493, 0.2002, 0.6778], ["Si", 0.9428, 0.8284, 0.5618], ["Si", 0.7528, 0.9375, 0.6105], ["O", 0.4877, 0.1824, 0.7355], ["O", 0.6394, 0.6412, 0.9829], ["O", 0.6089, 0.4441, 0.5778], ["Si", 0.9616, 0.8411, 0.9125], ["O", 0.3947, 0.8587, 0.6711], ["O", 0.1285, 0.1278, 0.9943], ["O", 0.7359, 0.2754, 0.6199], ["O", 0.1246, 0.0448, 0.4448], ["Ge", 0.4567, 0.0757, 0.8797], ["O", 0.9471, 0.5319, 0.6168], ["Si", 0.695, 0.6519, 0.7141], ["O", 0.2656, 0.9716, 0.9566], ["O", 0.3195, 0.7098, 0.544], ["O", 0.3261, 0.7368, 0.4628], ["O", 0.436, 0.1768, 0.9201], ["Si", 0.3562, 0.6769, 0.9273], ["Si", 0.0075, 0.4173, 0.5007], ["O", 0.4216, 0.3296, 0.9789], ["Si", 0.8143, 0.159, 0.8131], ["Si", 0.9462, 0.5786, 0.6664], ["Si", 0.4323, 0.7133, 0.6709], ["Si", 0.2418, 0.0564, 0.478], ["Ge", 0.645, 0.5568, 0.6167], ["O", 0.7243, 0.7719, 0.4627], ["O", 0.8754, 0.9819, 0.7186], ["O", 0.7383, 0.7873, 0.7307], ["Ge", 0.0052, 0.3412, 0.698], ["O", 0.6699, 0.5622, 0.7543], ["O", 0.6803, 0.2421, 0.5411], ["O", 0.5959, 0.5985, 0.4312], ["O", 0.1212, 0.3623, 0.5272], ["O", 0.841, 0.5564, 0.9473], ["O", 0.3179, 0.2655, 0.7814], ["Si", 0.9491, 0.0873, 0.5704], ["O", 0.8352, 0.8209, 0.5962], ["O", 0.4082, 0.4063, 0.4363], ["O", 0.3729, 0.0035, 0.4492], ["O", 0.6293, 0.9388, 0.5816], ["O", 0.837, 0.0597, 0.6025], ["O", 0.0825, 0.9257, 0.9011], ["Si", 0.2995, 0.6999, 0.5931], ["Si", 0.8015, 0.2419, 0.5131], ["Si", 0.334, 0.5337, 0.7346], ["O", 0.7748, 0.1105, 0.8591], ["O", 0.4531, 0.7573, 0.9547], ["O", 0.2056, 0.5298, 0.7583], ["Si", 0.7393, 0.013, 0.8948], ["O", 0.1613, 0.121, 0.5159], ["O", 0.5123, 0.2283, 0.5999], ["Si", 0.0669, 0.4897, 0.7694], ["O", 0.691, 0.224, 0.6996], ["O", 0.0702, 0.4971, 0.9213], ["O", 0.7168, 0.4244, 0.0045], ["O", 0.0319, 0.7135, 0.567], ["Si", 0.9624, 0.3809, 0.8452], ["O", 0.2486, 0.3297, 0.9221], ["O", 0.8586, 0.3738, 0.6808], ["O", 0.8808, 0.3665, 0.5195], ["O", 0.5926, 0.1215, 0.427], ["O", 0.198, 0.5945, 0.6033], ["O", 0.9738, 0.6017, 0.7595], ["O", 0.1418, 0.6077, 0.4274], ["O", 0.0492, 0.1927, 0.5816], ["Si", 0.1486, 0.1026, 0.6973], ["O", 0.4695, 0.0718, 0.541], ["Si", 0.9718, 0.983, 0.7572], ["O", 0.3066, 0.5607, 0.9544], ["Si", 0.9388, 0.561, 0.9097], ["O", 0.27, 0.1821, 0.7056], ["Si", 0.6336, 0.2996, 0.5845], ["O", 0.8826, 0.4794, 0.8724], ["O", 0.9683, 0.7009, 0.8954], ["O", 0.057, 0.4613, 0.8183], ["Si", 0.7922, 0.8862, 0.4845], ["O", 0.7597, 0.0505, 0.9431], ["O", 0.7208, 0.9184, 0.6584], ["O", 0.2539, 0.9244, 0.5056], ["O", 0.0221, 0.3948, 0.4493], ["O", 0.4128, 0.6255, 0.885], ["Si", 0.346, 0.8087, 0.5071], ["Si", 0.469, 0.4996, 0.8675], ["O", 0.185, 0.9956, 0.6651], ["Si", 0.6306, 0.1482, 0.7369], ["O", 0.5765, 0.5431, 0.8351], ["Si", 0.5685, 0.9594, 0.5359], ["O", 0.3241, 0.9822, 0.8785], ["O", 0.8844, 0.9503, 0.4513], ["O", 0.8685, 0.296, 0.8199], ["O", 0.2499, 0.77, 0.9131], ["Si", 0.0555, 0.636, 0.6083], ["O", 0.8778, 0.8224, 0.5178], ["Si", 0.2302, 0.9171, 0.9116], ["O", 0.5421, 0.363, 0.7876], ["O", 0.0155, 0.2886, 0.9537]]}, "structure_after_r2scan": {"lattice_angstrom": [[10.88, 0.0, 0.0], [0.0, 10.88, 0.0], [0.0, 0.0, 32.489]], "sites_fractional": [["Si", 0.9985, 0.9948, 0.4223], ["Si", 0.2994, 0.3106, 0.4334], ["Si", 0.0025, 0.545, 0.4397], ["Si", 0.2369, 0.7142, 0.4198], ["Si", 0.4655, 0.0403, 0.4143], ["Si", 0.7085, 0.2081, 0.4188], ["Si", 0.4987, 0.5007, 0.4104], ["Si", 0.6846, 0.7166, 0.4175], ["Si", 0.1839, 0.3182, 0.3735], ["Si", 0.3462, 0.1534, 0.3666], ["Si", 0.1179, 0.8612, 0.3812], ["Si", 0.3693, 0.6224, 0.3723], ["Si", 0.6268, 0.3654, 0.3764], ["Si", 0.871, 0.1176, 0.3798], ["Si", 0.5933, 0.88, 0.3781], ["Si", 0.864, 0.6228, 0.3842], ["Si", 0.9983, 0.2434, 0.3379], ["Si", 0.2387, 0.9902, 0.3352], ["Si", 0.9934, 0.7423, 0.3374], ["Si", 0.2481, 0.4917, 0.334], ["Si", 0.5016, 0.2528, 0.3315], ["Si", 0.7438, 0.993, 0.3368], ["Si", 0.4943, 0.7489, 0.3327], ["Si", 0.7528, 0.4959, 0.3369], ["Si", 0.125, 0.125, 0.293], ["Si", 0.375, 0.375, 0.293], ["Si", 0.125, 0.625, 0.293], ["Si", 0.375, 0.875, 0.293], ["Si", 0.625, 0.125, 0.293], ["Si", 0.875, 0.375, 0.293], ["Si", 0.625, 0.625, 0.293], ["Si", 0.875, 0.875, 0.293], ["Si", 0.0, 0.0, 0.2512], ["Si", 0.25, 0.25, 0.2512], ["Si", 0.0, 0.5, 0.2512], ["Si", 0.25, 0.75, 0.2512], ["Si", 0.5, 0.0, 0.2512], ["Si", 0.75, 0.25, 0.2512], ["Si", 0.5, 0.5, 0.2512], ["Si", 0.75, 0.75, 0.2512], ["Si", 0.125, 0.375, 0.2093], ["Si", 0.375, 0.125, 0.2093], ["Si", 0.125, 0.875, 0.2093], ["Si", 0.375, 0.625, 0.2093], ["Si", 0.625, 0.375, 0.2093], ["Si", 0.875, 0.125, 0.2093], ["Si", 0.625, 0.875, 0.2093], ["Si", 0.875, 0.625, 0.2093], ["Si", 0.0, 0.25, 0.1674], ["Si", 0.25, 0.0, 0.1674], ["Si", 0.0, 0.75, 0.1674], ["Si", 0.25, 0.5, 0.1674], ["Si", 0.5, 0.25, 0.1674], ["Si", 0.75, 0.0, 0.1674], ["Si", 0.5, 0.75, 0.1674], ["Si", 0.75, 0.5, 0.1674], ["Si", 0.125, 0.125, 0.1256], ["Si", 0.375, 0.375, 0.1256], ["Si", 0.125, 0.625, 0.1256], ["Si", 0.375, 0.875, 0.1256], ["Si", 0.625, 0.125, 0.1256], ["Si", 0.875, 0.375, 0.1256], ["Si", 0.625, 0.625, 0.1256], ["Si", 0.875, 0.875, 0.1256], ["Si", 0.9918, 0.0065, 0.083], ["Si", 0.2476, 0.255, 0.0837], ["Si", 0.9989, 0.502, 0.0825], ["Si", 0.2506, 0.7543, 0.0848], ["Si", 0.5012, 0.9958, 0.083], ["Si", 0.7528, 0.2504, 0.0845], ["Si", 0.5005, 0.5027, 0.084], ["Si", 0.7443, 0.7603, 0.082], ["Si", 0.1338, 0.3885, 0.039], ["Si", 0.3665, 0.1165, 0.0453], ["Si", 0.1235, 0.8815, 0.045], ["Si", 0.3813, 0.6348, 0.0436], ["Si", 0.6262, 0.3729, 0.0446], ["Si", 0.8713, 0.1351, 0.0372], ["Si", 0.6264, 0.8877, 0.0342], ["Si", 0.8746, 0.6365, 0.0431], ["Si", 0.0311, 0.2373, 0.0016], ["Si", 0.225, 0.0175, 0.0024], ["Si", 0.0126, 0.7505, 0.0041], ["Si", 0.2308, 0.5538, 0.0001], ["Si", 0.4992, 0.2397, 0.011], ["Si", 0.7151, 0.0547, 0.9922], ["Si", 0.5242, 0.7288, 0.9981], ["Si", 0.7582, 0.5538, 0.9903], ["O", 0.6756, 0.9764, 0.502], ["Si", 0.3948, 0.1338, 0.5805], ["Si", 0.4145, 0.2902, 0.8139], ["Si", 0.2894, 0.9259, 0.6405], ["O", 0.5589, 0.6739, 0.6861], ["O", 0.0824, 0.0363, 0.7389], ["O", 0.3258, 0.6222, 0.6966], ["O", 0.6939, 0.1649, 0.7799], ["Si", 0.7072, 0.32, 0.6659], ["Si", 0.144, 0.2261, 0.5473], ["O", 0.9836, 0.566, 0.4905], ["O", 0.8708, 0.126, 0.5271], ["O", 0.6249, 0.994, 0.7293], ["O", 0.8042, 0.6013, 0.6862], ["O", 0.1162, 0.6482, 0.9907], ["Si", 0.3494, 0.2484, 0.7349], ["O", 0.4091, 0.6622, 0.6207], ["O", 0.2356, 0.8246, 0.6088], ["O", 0.4864, 0.4029, 0.9071], ["O", 0.0204, 0.3407, 0.7494], ["O", 0.0044, 0.9549, 0.5653], ["O", 0.6006, 0.1505, 0.9888], ["O", 0.2782, 0.2205, 0.569], ["O", 0.4579, 0.1658, 0.8376], ["O", 0.6245, 0.4431, 0.6624], ["O", 0.297, 0.2084, 0.4677], ["Si", 0.0966, 0.3453, 0.9193], ["O", 0.4247, 0.5655, 0.7676], ["O", 0.8278, 0.8905, 0.8932], ["Ge", 0.8965, 0.7089, 0.7919], ["O", 0.9855, 0.8331, 0.7702], ["O", 0.3655, 0.4027, 0.8426], ["Si", 0.5497, 0.5038, 0.7849], ["O", 0.04, 0.4794, 0.6852], ["Si", 0.7295, 0.9139, 0.7072], ["O", 0.3604, 0.0315, 0.6148], ["Si", 0.3909, 0.31, 0.9308], ["O", 0.3604, 0.3867, 0.7162], ["O", 0.4812, 0.844, 0.5153], ["O", 0.9496, 0.8181, 0.9636], ["O", 0.9025, 0.0516, 0.7938], ["O", 0.0188, 0.6942, 0.6529], ["O", 0.0445, 0.2889, 0.8767], ["O", 0.7583, 0.2403, 0.4644], ["O", 0.5812, 0.9804, 0.889], ["O", 0.0395, 0.1909, 0.6768], ["Si", 0.9298, 0.8268, 0.5631], ["Si", 0.7414, 0.9343, 0.6107], ["O", 0.4728, 0.1686, 0.7391], ["O", 0.6367, 0.6388, 0.9833], ["O", 0.5899, 0.4412, 0.5782], ["Si", 0.9527, 0.8325, 0.9133], ["O", 0.3836, 0.8488, 0.6707], ["O", 0.1264, 0.1251, 0.993], ["O", 0.7191, 0.271, 0.6189], ["O", 0.1255, 0.0485, 0.4418], ["Ge", 0.4467, 0.0682, 0.8807], ["O", 0.9353, 0.5268, 0.6157], ["Si", 0.683, 0.642, 0.7128], ["O", 0.2585, 0.9624, 0.9572], ["O", 0.3092, 0.7103, 0.5429], ["O", 0.3115, 0.7398, 0.4626], ["O", 0.4273, 0.1686, 0.9214], ["Si", 0.3513, 0.6706, 0.928], ["Si", 0.9962, 0.4166, 0.5001], ["O", 0.4201, 0.3261, 0.9792], ["Si", 0.8049, 0.1478, 0.813], ["Si", 0.9362, 0.5716, 0.6654], ["Si", 0.4204, 0.7033, 0.6696], ["Si", 0.2364, 0.0592, 0.4772], ["Ge", 0.6362, 0.5515, 0.6159], ["O", 0.726, 0.7768, 0.4602], ["O", 0.8623, 0.9729, 0.7173], ["O", 0.7248, 0.7781, 0.7289], ["Ge", 0.9906, 0.3298, 0.6971], ["O", 0.6571, 0.553, 0.7531], ["O", 0.6653, 0.2447, 0.5398], ["O", 0.5915, 0.6033, 0.4316], ["O", 0.1097, 0.3623, 0.5272], ["O", 0.8357, 0.548, 0.9476], ["O", 0.3032, 0.2598, 0.7824], ["Si", 0.9353, 0.0859, 0.5704], ["O", 0.8285, 0.8182, 0.5997], ["O", 0.407, 0.4125, 0.4402], ["O", 0.3694, 0.0039, 0.4499], ["O", 0.6223, 0.9327, 0.58], ["O", 0.8253, 0.0571, 0.6035], ["O", 0.0741, 0.9163, 0.9019], ["Si", 0.288, 0.6942, 0.5916], ["Si", 0.7888, 0.2425, 0.5127], ["Si", 0.3233, 0.5226, 0.7336], ["O", 0.7631, 0.1, 0.8586], ["O", 0.448, 0.7519, 0.9551], ["O", 0.1932, 0.5187, 0.7564], ["Si", 0.7302, 0.0053, 0.8957], ["O", 0.1431, 0.1238, 0.5125], ["O", 0.4962, 0.2246, 0.5994], ["Si", 0.0564, 0.4765, 0.7689], ["O", 0.6655, 0.2157, 0.6982], ["O", 0.0648, 0.4916, 0.9209], ["O", 0.7085, 0.4189, 0.0039], ["O", 0.0199, 0.7121, 0.567], ["Si", 0.9577, 0.3688, 0.8458], ["O", 0.2432, 0.3241, 0.9234], ["O", 0.8424, 0.3571, 0.6815], ["O", 0.8698, 0.366, 0.5195], ["O", 0.5872, 0.121, 0.4273], ["O", 0.1863, 0.588, 0.6012], ["O", 0.9616, 0.5878, 0.7599], ["O", 0.1345, 0.6044, 0.4276], ["O", 0.0362, 0.1909, 0.581], ["Si", 0.1372, 0.0936, 0.697], ["O", 0.4613, 0.0674, 0.5409], ["Si", 0.9587, 0.9716, 0.7559], ["O", 0.3023, 0.5546, 0.9552], ["Si", 0.9321, 0.5528, 0.9096], ["O", 0.2583, 0.172, 0.7066], ["Si", 0.6166, 0.2966, 0.5836], ["O", 0.8777, 0.4689, 0.8724], ["O", 0.9582, 0.6931, 0.8953], ["O", 0.0509, 0.4472, 0.8177], ["Si", 0.7873, 0.8895, 0.4845], ["O", 0.7538, 0.0459, 0.9435], ["O", 0.7016, 0.9168, 0.6582], ["O", 0.2491, 0.9307, 0.5068], ["O", 0.0123, 0.3928, 0.449], ["O", 0.4091, 0.6185, 0.8859], ["Si", 0.3367, 0.811, 0.5063], ["Si", 0.4609, 0.4923, 0.8675], ["O", 0.1755, 0.987, 0.665], ["Si", 0.6169, 0.14, 0.7376], ["O", 0.5666, 0.5354, 0.8342], ["Si", 0.5609, 0.9563, 0.5345], ["O", 0.3141, 0.9752, 0.8791], ["O", 0.8905, 0.9539, 0.4553], ["O", 0.8653, 0.2817, 0.8206], ["O", 0.2439, 0.7618, 0.9135], ["Si", 0.0445, 0.6305, 0.6072], ["O", 0.857, 0.8206, 0.5208], ["Si", 0.2219, 0.9084, 0.9123], ["O", 0.5289, 0.3545, 0.7876], ["O", 0.0092, 0.2865, 0.9549]]}, "definitions": "The barrier for holes is the channel's valence edge less the insulator's, and that for electrons is the insulator's conduction edge less the channel's. By our own rule, the glass's valence edge passes over one filled level for every 20 anions, which in oxides usually puts it 0.2 to 0.7 eV under the highest, and with nitrogen can put it further. Its conduction edge passes over up to as many empty levels that are spread over fewer than ten atoms.", "notes_on_the_results": {"why_null": "Most of this design's stacks have no gap, so charge can cross their interfaces and pin the line-up. The mean barriers are left null, as are those of each stack with no gap."}, "run_times": ["r²SCAN and HSE06 on the channel's crystal in our DFT code (8 atoms): 26 s on 16 vCPUs (Intel Xeon).", "melt, quench and vibrations of the glass with PET-MAD, 6 runs (117 atoms): 914 to 1,904 s each on 4 vCPUs (AMD EPYC, Intel Xeon).", "r²SCAN relaxation of the glass in our DFT code, 6 runs (117 atoms): 102 to 720 s each on 16 vCPUs (AMD EPYC, Intel Xeon).", "levels of the glass in our DFT code, once with HSE06 and twice with dielectric-dependent PBE0, 6 runs (117 atoms): 226 to 558 s each on 16 vCPUs (AMD EPYC, Intel Xeon).", "melt and quench of the insulator on the channel with PET-MAD, 10 runs (230 atoms): 551 to 1,317 s each on 16 vCPUs (AMD EPYC, Intel Xeon).", "r²SCAN relaxation of the stack in our DFT code, 10 runs (230 atoms): 90 to 195 s each on 16 vCPUs (AMD EPYC, Intel Xeon)."]}